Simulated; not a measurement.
{"formula": "C4H7N7O4", "space_group": "P-1", "property": "electric field gradients and quadrupole couplings", "method": {"name": "r²SCAN+rVV10", "program": "dft", "known_error": "In our tests on 74 crystals, 83 quadrupole couplings of various elements lay typically 10% from the measured ones, and within 25% four times in five, though small ones can be far off."}, "notes": ["The gradients are for atoms at rest. Vzz is the tensor's principal value of largest size. A coupling is the size of eQVzz/h, for the isotope's tabulated quadrupole moment Q (Stone, IAEA, INDC(NDS)-0833, 2021). A site's number counts its element's sites in the structure's order.", "Our tests had no ²H, and no ¹⁴N in a molecule. Where water or a CH₃, NH₃ or NH₄ group turns, a measured coupling is an average, and can be far smaller."], "caution": "Some of these results are doubtful; see the notes after them.", "structure": {"cell": {"a": 6.196, "b": 6.568, "c": 10.516, "alpha": 73.35, "beta": 87.86, "gamma": 78.72}, "sites": [["C", "2i", 0.081, 0.3998, 0.1616], ["C", "2i", 0.2137, 0.7579, 0.4986], ["C", "2i", 0.323, 0.8591, 0.2559], ["C", "2i", 0.3891, 0.2343, 0.1246], ["H", "2i", 0.0588, 0.7667, 0.4503], ["H", "2i", 0.1958, 0.8832, 0.5495], ["H", "2i", 0.1784, 0.7957, 0.2433], ["H", "2i", 0.2622, 0.6017, 0.5721], ["H", "2i", 0.3185, 0.9671, 0.8819], ["H", "2i", 0.3428, 0.6985, 0.9794], ["H", "2i", 0.4582, 0.7962, 0.2004], ["O", "2i", 0.0755, 0.2417, 0.8992], ["O", "2i", 0.2782, 0.4743, 0.7996], ["O", "2i", 0.2866, 0.1486, 0.6557], ["O", "2i", 0.3783, 0.2482, 0.4476], ["N", "2i", 0.068, 0.1995, 0.2261], ["N", "2i", 0.1038, 0.4279, 0.8451], ["N", "2i", 0.2691, 0.4348, 0.0988], ["N", "2i", 0.2681, 0.0924, 0.2028], ["N", "2i", 0.378, 0.7878, 0.3959], ["N", "2i", 0.4154, 0.8221, 0.9251], ["N", "2i", 0.4189, 0.2016, 0.5673]], "relaxed_in": "r²SCAN+rVV10", "starting_structure": "a measured one from the Crystallography Open Database"}, "values": {"sites": {"C1": {"Vzz_1e21_V_per_m2": 1.47, "asymmetry": 0.23}, "C2": {"Vzz_1e21_V_per_m2": 4.18, "asymmetry": 0.1}, "C3": {"Vzz_1e21_V_per_m2": -4.23, "asymmetry": 0.77}, "C4": {"Vzz_1e21_V_per_m2": -1.77, "asymmetry": 0.39}, "H1": {"Vzz_1e21_V_per_m2": 2.69, "asymmetry": 0.1, "isotope": "2H", "quadrupole_coupling_size_MHz": 0.186, "highest_NQR_line_MHz": 0.144}, "H2": {"Vzz_1e21_V_per_m2": 2.7, "asymmetry": 0.08, "isotope": "2H", "quadrupole_coupling_size_MHz": 0.186, "highest_NQR_line_MHz": 0.144}, "H3": {"Vzz_1e21_V_per_m2": 2.68, "asymmetry": 0.08, "isotope": "2H", "quadrupole_coupling_size_MHz": 0.185, "highest_NQR_line_MHz": 0.142}, "H4": {"Vzz_1e21_V_per_m2": 2.8, "asymmetry": 0.09, "isotope": "2H", "quadrupole_coupling_size_MHz": 0.193, "highest_NQR_line_MHz": 0.15}, "H5": {"Vzz_1e21_V_per_m2": 3.51, "asymmetry": 0.18, "isotope": "2H", "quadrupole_coupling_size_MHz": 0.243, "highest_NQR_line_MHz": 0.193}, "H6": {"Vzz_1e21_V_per_m2": 2.99, "asymmetry": 0.2, "isotope": "2H", "quadrupole_coupling_size_MHz": 0.207, "highest_NQR_line_MHz": 0.165}, "H7": {"Vzz_1e21_V_per_m2": 2.58, "asymmetry": 0.08, "isotope": "2H", "quadrupole_coupling_size_MHz": 0.178, "highest_NQR_line_MHz": 0.137}, "O1": {"Vzz_1e21_V_per_m2": -21.8, "asymmetry": 0.75, "isotope": "17O", "quadrupole_coupling_size_MHz": 13.5, "highest_NQR_line_MHz": 3.72}, "O2": {"Vzz_1e21_V_per_m2": -22.3, "asymmetry": 0.67, "isotope": "17O", "quadrupole_coupling_size_MHz": 13.8, "highest_NQR_line_MHz": 3.86}, "O3": {"Vzz_1e21_V_per_m2": 21.2, "asymmetry": 0.88, "isotope": "17O", "quadrupole_coupling_size_MHz": 13.1, "highest_NQR_line_MHz": 3.53}, "O4": {"Vzz_1e21_V_per_m2": -21.0, "asymmetry": 0.99, "isotope": "17O", "quadrupole_coupling_size_MHz": 13.0, "highest_NQR_line_MHz": 3.44}, "N1": {"Vzz_1e21_V_per_m2": -8.77, "asymmetry": 0.72, "Vzz_axis": "at 33° to its shortest bond (to C)", "isotope": "14N", "quadrupole_coupling_size_MHz": 4.33, "highest_NQR_line_MHz": 4.03}, "N2": {"Vzz_1e21_V_per_m2": -1.85, "asymmetry": 0.54, "Vzz_axis": "at 60° to its shortest bond (to O)", "isotope": "14N", "quadrupole_coupling_size_MHz": 0.913, "highest_NQR_line_MHz": 0.809}, "N3": {"Vzz_1e21_V_per_m2": -5.86, "asymmetry": 0.92, "Vzz_axis": "at 52° to its shortest bond (to C)", "isotope": "14N", "quadrupole_coupling_size_MHz": 2.9, "highest_NQR_line_MHz": 2.84}, "N4": {"Vzz_1e21_V_per_m2": -8.38, "asymmetry": 0.42, "Vzz_axis": "at 90° to its shortest bond (to N)", "isotope": "14N", "quadrupole_coupling_size_MHz": 4.14, "highest_NQR_line_MHz": 3.54}, "N5": {"Vzz_1e21_V_per_m2": -11.8, "asymmetry": 0.58, "Vzz_axis": "at 87° to its shortest bond (to N)", "isotope": "14N", "quadrupole_coupling_size_MHz": 5.83, "highest_NQR_line_MHz": 5.22}, "N6": {"Vzz_1e21_V_per_m2": -8.02, "asymmetry": 0.45, "Vzz_axis": "at 83° to the line to its nearest atom, an H", "isotope": "14N", "quadrupole_coupling_size_MHz": 3.96, "highest_NQR_line_MHz": 3.41}, "N7": {"Vzz_1e21_V_per_m2": -1.09, "asymmetry": 0.56, "Vzz_axis": "at 86° to its shortest bond (to O)", "isotope": "14N", "quadrupole_coupling_size_MHz": 0.541, "highest_NQR_line_MHz": 0.481}}}, "ground_state": {"method": "r²SCAN+rVV10", "program": "dft", "energy_above_hull_meV_per_atom": 484, "magnetic_order": "none"}, "notes_on_the_results": {"notes": ["By Löwdin's projections, N1's p orbital along the axis of Vzz holds 1.53 electrons, and the two across it 1.10 each on average; N4's p orbital along the axis of Vzz holds 1.51 electrons, and the two across it 1.13 each on average; N5's p orbital along the axis of Vzz holds 1.60 electrons, and the two across it 1.11 each on average. These counts move charge from anions to cations, so they compare only between sites with like neighbours, and to about 0.03 electron. In our tests such counts followed large changes of a gradient, but not always those of about 10%.", "Where the asymmetry is near 1, Vzz's sign and axis say little.", "The remaining notes are on the crystal's structure and ground state.", "Its volume ends 6% smaller than in the measured structure from which it began. The calculation leaves out thermal and zero-point expansion.", "In our tests on crystals of molecules, so narrow a gap in r²SCAN+rVV10 was typically 25 to 40% narrower than HSE06's, which may itself be too narrow."]}, "run_times": {"this_property": ["r²SCAN+rVV10 single point with electric field gradients (44 atoms, 108 k-points): 15 s on 16 vCPUs (AMD EPYC).", "r²SCAN+rVV10 single point (44 atoms, 108 k-points): 23 s on 16 vCPUs (AMD EPYC).", "Together these used 10 vCPU-minutes."]}}